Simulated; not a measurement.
{"formula": "Lu2Mo3O12", "space_group": "Pbcn", "property": "point defect", "of": {"defect": "N on O's site", "site": ["O", "8d", 0.0312, 0.3221, 0.4268]}, "method": {"name": "r²SCAN supercell at one k-point, searched from several starting structures in PBEsol, corrected for its size, and set against HSE06's band edges", "program": "VASP 6.6.1, with our DFT code for the band edges and the permittivity, and pydefect 0.10.1 for the correction", "known_error": "Twenty-four acceptors' levels were 0.26 eV from measured ones on average, and mostly too deep; formation energies were 0.5 eV off for Schottky and Frenkel pairs, nearly all in halides, and a like calculation of neutral oxygen vacancies was 0.8 eV off."}, "notes": ["The remaining notes are on the crystal's structure and ground state.", "In a wide-gap oxide of Ti, V, Nb, Ta, Mo or W, the gap in r²SCAN is typically 0 to 15% below the measured edge of absorption, by our tests."], "caution": "Some of these results are doubtful; see the notes after them.", "structure": {"cell": {"a": 13.753, "b": 9.877, "c": 9.982}, "sites": [["Lu", "8d", 0.1183, 0.2492, 0.0338], ["Mo", "4c", 0, 0.974, 0.25], ["Mo", "8d", 0.1439, 0.3939, 0.383], ["O", "8d", 0.0312, 0.3221, 0.4268], ["O", "8d", 0.0602, 0.1286, 0.8682], ["O", "8d", 0.0858, 0.0778, 0.1684], ["O", "8d", 0.1399, 0.4298, 0.9102], ["O", "8d", 0.1668, 0.3616, 0.2122], ["O", "8d", 0.2364, 0.3216, 0.4826]], "relaxed_in": "r²SCAN", "starting_structure": "a calculated one from the Materials Project"}, "values": {"stable_charges": null, "transition_levels": null, "formation_energy_with_fermi_level_at_valence_band_top_eV": null, "formation_energy_with_fermi_level_in_mid_gap_eV": null}, "ground_state": {"method": "r²SCAN", "program": "our DFT code", "energy_above_hull_meV_per_atom": 0, "magnetic_order": "none"}, "notes_on_the_results": {"notes": ["Charges from +3 to −1 were calculated, in a supercell of 68 atoms whose images lie 9.9 Å apart. There, at one mean-value k-point, away from Γ, VASP relaxed 22 defect structures with PBEsol, and then, with r²SCAN, the best at each charge that the defect held. A relaxation stops, often at its first step in the second functional, once it is predicted to gain under 4 meV more in the first or 8 meV in the second, and that gain is counted. One that runs out of steps may have up to 50 meV left. The size correction (after Kumagai and Oba) uses a static permittivity of 6.7 to 7.3 by axis. Of three sites it is on the one that is lowest at a charge of −1, by 0.03 and 0.04 eV in PBEsol. Its other charges were started only there, and on another site its levels may differ. Of the six sites that O has, only three were calculated.", "The band edges are HSE06's, by our DFT code, 5.5 eV apart. Aligned by the mean electrostatic potential, HSE06's valence-band top lies 0.72 eV below r²SCAN's, and its conduction-band bottom 0.37 eV above r²SCAN's, whose gap is 4.39 eV with the supercell's settings. Unless it is said below, a deep level stays put while those edges move, so its depth changes by that edge's shift.", "The defect's levels aren't settled, since at a charge of +3 the whole cell rearranged. Started from the same rearrangement, the perfect supercell gains nothing that matters in PBEsol, so the rearrangement is the defect's own, and reaches too far for this cell.", "The study goes on without counting those runs of the defect, so none of the numbers below is settled. As the Fermi level rises through the gap, the defect's charge goes from +3 to +2, then 0, then −1. (+3/+2) lies 0.68 eV above the valence-band top and 4.81 eV below the conduction-band bottom. (+2/0) lies 2.13 eV above the valence-band top and 3.36 eV below the conduction-band bottom. It takes more than one electron at once (negative U), and there the charge +1 lies 0.48 eV higher. (0/−1) lies 2.69 eV above the valence-band top and 2.79 eV below the conduction-band bottom. A missing state could only deepen the acceptor level.", "At a charge of −1, it has 1 Mo at 1.72 Å and 1 Lu at 2.19 Å, where O had 1 Mo at 1.76 Å and 1 Lu at 2.21 Å. At a charge of 0, with one unpaired electron and 65% of the atoms' spin on one N, it has 1 Mo at 1.82 Å and 1 Lu at 2.30 Å, where O had 1 Mo at 1.76 Å and 1 Lu at 2.21 Å. At a charge of +2, with one unpaired electron and 87% of the atoms' spin on one N and one O, it has 1 O at 1.35 Å, where O had 1 Mo at 1.76 Å and 1 Lu at 2.21 Å (of which 1 Lu is now 5.34 Å away and 1 Mo is now 1.96 Å away), and lies 3.1 Å off the site, and one O atom has moved 1.5 Å away from the defect's site. At a charge of +3, it has 1 O at 1.23 Å, where O had 1 Mo at 1.76 Å and 1 Lu at 2.21 Å (of which 1 Lu is now 5.32 Å away and 1 Mo is now 2.06 Å away), and lies 3.1 Å off the site, and one O atom has moved 1.4 Å away from the defect's site.", "Formation energy, not settled: 3.61 eV with the Fermi level in mid-gap (−1.27 eV at the valence-band top and 0.87 eV at the conduction-band bottom), under the conditions of growth that favour the defect most, with chemical potentials, counted from the elements at 0 K, of −1.03 eV for N and −2.42 eV for O, in equilibrium with N₂ gas at 1000 K and 1 bar, solid Lu₂MoO₆ from the Materials Project and solid MoO₂ from the Materials Project. Where the energy is below zero, the defect would form until it had moved the Fermi level.", "At a charge of 0 the defect can capture an electron from the conduction-band bottom, which frees 2.79 eV. Its luminescence isn't settled, since its levels aren't, so these numbers are only for information. The atoms then move, by 3.2 amu^½ Å in mass-weighted distance, and give 1.04 eV to phonons, so the emission peaks at 1.75 eV. Of that relaxation, 0.32 eV is the correction for the cell's size, mostly for the ions' polarisation beyond it. The motion and its forces are only those within the cell. By the forces that set off that motion, the phonons' mean energy is 76 meV, and so the Huang–Rhys factor is 14. That makes the band 0.66 eV wide at half its height in the cold, and 0.70 eV at 300 K. The two states' parabolas cross 0.73 eV up, which is the classical barrier to capture without light. Any error in HSE06's gap passes into these energies.", "At a charge of +3 at least one starting structure didn't settle, or rearranged the whole cell, and is left out.", "At a charge of +2 and +3 it has moved so far that it is really an interstitial beside a vacancy. Only the nearest neighbours are listed, so longer bonds may be left out."]}, "run_times": {"this_property": ["Our DFT code, r²SCAN single point (68 atoms, 8 k-points): 43 s on 4 vCPUs (Intel Xeon 6975P-C).", "Our DFT code, HSE06 single point with band energies (68 atoms, 4 k-points, bands at 4 k-points): 17 min on 32 vCPUs (AMD EPYC).", "Our DFT code, r²SCAN single point with band energies (68 atoms, 3×3×3 k-mesh, bands at 4 k-points): 2.1 min on 4 vCPUs (Intel Xeon Platinum 8259CL).", "Our DFT code, r²SCAN DFPT Γ-point phonons, permittivity and Born charges with their ground state (68 atoms, 8 k-points, further k-points of its own for the field's response): 8.0 min on 16 vCPUs (AMD EPYC).", "pydefect, finite-size charge corrections, 23 runs: 2 to 3 s each on 4 vCPUs, summing to 56 s.", "Its runs, timed or not, include those on the perfect crystal, and any on an element, but not those behind its hull of competing phases."]}}